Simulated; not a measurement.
{"formula": "K3CdIn3Br8", "space_group": "R-3m", "property": "spin–orbit splittings at the band edges", "method": {"name": "r²SCAN with spin–orbit coupling", "program": "dft", "known_error": "In our tests on 11 semiconductors with no atom heavier than tellurium, r²SCAN's split-off energies were typically 5% under the measured ones (in Carrier and Wei, arXiv:cond-mat/0403409), while its gaps are usually too narrow, and its spin splittings have had only one test against measurement (Sakano et al., arXiv:1205.3005)."}, "notes": ["The bands, and so the gap, were made self-consistent with spin–orbit coupling, with no atom moved.", "The crystal has an inversion, which with time reversal keeps every level twofold, so no band's spins are split.", "Coordinates of k are in the reciprocal axes of the conventional cell.", "The remaining notes are on the crystal's structure and ground state.", "The gap of a halide in r²SCAN+rVV10 is typically 25 to 35% too narrow, by our tests."], "values": {"r²SCAN_gap_without_the_coupling_eV": 3.0, "r²SCAN_gap_with_the_coupling_eV": 2.98, "valence_top_at": "zone-boundary point k = (0, 0, 1.5)", "conduction_bottom_at": "Γ", "valence_spin_splitting_meV": 0, "valence_spin_splitting_coefficient_α_eV_Å": 0, "conduction_spin_splitting_meV": 0, "conduction_spin_splitting_coefficient_α_eV_Å": 0}, "structure": {"cell": {"a": 9.141, "c": 22.819}, "sites": [["K", "9d", 0.5, 0, 0.5], ["Cd", "3b", 0, 0, 0.5], ["In", "9e", 0.5, 0, 0], ["Br", "6c", 0, 0, 0.2478], ["Br", "18h", 0.1448, 0.8552, 0.5713]], "relaxed_in": "r²SCAN+rVV10", "starting_structure": "a calculated one from the Alexandria database"}, "ground_state": {"method": "r²SCAN+rVV10", "program": "dft", "energy_above_hull_meV_per_atom": 59, "magnetic_order": "none"}, "notes_on_the_results": {"notes": ["Without the coupling, the valence edge at the zone-boundary point k = (0, 0, 1.5) has three levels within 84 meV. With it, the second pair of levels there lies 85 meV lower than the first, and the third 107 meV lower. The closest fit to one threefold level has a split-off energy of 47 meV, with the reverse of the coupling's sign in p orbitals. That doesn't count as a value, since unrelated levels can fit so small an energy by chance.", "Without the coupling, the conduction edge isn't a threefold level that lies clear of the other bands, so it gets no split-off energy."]}, "run_times": {"this_property": ["r²SCAN single point, 2 runs (15 atoms): 15 s (16 k-points) and 37 s (4×4×4 k-mesh) on 4 vCPUs (Intel Xeon).", "r²SCAN single point with band energies (15 atoms, 16 k-points, bands at 28 k-points): 10 s on 16 vCPUs (Intel Xeon).", "r²SCAN single point with band energies (15 atoms, 16 k-points, bands at 6 k-points): 13 s on 4 vCPUs (Intel Xeon).", "r²SCAN+SOC single point with band energies (15 atoms, 16 k-points, with a search for the band edges over many further k-points): 19 s on 16 vCPUs (Intel Xeon).", "Together these used 12 vCPU-minutes."]}}